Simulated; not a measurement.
{"formula": "GaZr6N4", "space_group": "Cmcm", "property": "band gap", "method": {"name": "HSE06, without phonons or spin–orbit coupling", "program": "dft", "known_error": "In our tests HSE06 closed several narrow gaps, of up to 0.3 eV, and an optical one of 0.75 eV. A zero can also be false where the real crystal has a lower symmetry."}, "notes": ["The calculation keeps the crystal's symmetry, so it could miss a gap that needs orbitals or charges to order, or atoms to pair."], "values": {"band_gap_eV": 0.0}, "structure": {"cell": {"a": 3.341, "b": 10.996, "c": 17.148}, "sites": [["Ga", "4c", 0, 0.1609, 0.25], ["Zr", "4a", 0, 0, 0], ["Zr", "4c", 0, 0.8541, 0.25], ["Zr", "8f", 0, 0.2767, 0.0809], ["Zr", "8f", 0, 0.4625, 0.6491], ["N", "8f", 0, 0.0933, 0.6201], ["N", "8f", 0, 0.3613, 0.538]], "relaxed_in": "r²SCAN", "starting_structure": "a calculated one from the Alexandria database"}, "ground_state": {"method": "r²SCAN", "program": "dft", "energy_above_hull_meV_per_atom": 46, "band_gap_eV": 0.0, "magnetic_order": "none"}, "run_times": {"this_property": ["HSE06 single point with band energies (22 atoms, 54 k-points, bands at 13 k-points): 8.6 min on 16 vCPUs (AMD EPYC)."]}}